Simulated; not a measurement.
{"formula": "YbFeO3", "space_group": "Pnma", "property": "relaxed structure and ground state", "method": {"name": "PBE+U (U = 3.5 eV on Fe)", "program": "dft", "in_general": "The crystal is relaxed with density functional theory in a plane-wave PAW code, using PBE+U, with spin. That is PBE, a GGA functional, with Dudarev's U of 2.4 eV on V, 2.8 eV on Cr, 3.9 eV on Mn, 3.5 eV on Fe, 3.32 eV on Co, 6.2 eV on Ni, 4.38 eV on Mo and 6.2 eV on W. DFT starts from a learned potential's guess (PET-MAD or PET-OMat) where that lies near the starting structure, and from the starting structure too where the guess goes far. A few collinear magnetic orders are tried wherever a moment survives, and the relaxation keeps the starting symmetry unless such an order, or an order of the orbitals, lowers it. All this is at 0 K, for perfectly ordered crystals, without zero-point energy, spin–orbit coupling or long-range dispersion forces. Each U acts on the metal's d orbitals, made orthogonal to its neighbours' orbitals. The values are those that Wang et al. use (2021, Sci. Rep. 11, 15496), but we refitted V's, Cr's and Fe's to measured enthalpies, since theirs act on other orbitals and are too strong on these. With a U the d electrons can settle in several states, so the DFT code searches for the lowest within the cell. Where its orbitals have less symmetry than the crystal, the atoms are free to follow.", "caveats": ["PBE binds trivalent Yb too weakly, by about 1 eV for each Yb atom beyond its usual error, in our tests against measurement. It also puts Yb's filled 4f levels too high, which narrows the gap of a compound of divalent Yb or closes it.", "The reference energies of O₂, F₂, Cl₂ and each metal with a U, and most values of U, were fitted to measured formation enthalpies, which may have included this crystal's."]}, "notes": ["PBE binds trivalent Yb too weakly, by about 1 eV for each Yb atom beyond its usual error, in our tests against measurement. It also puts Yb's filled 4f levels too high, which narrows the gap of a compound of divalent Yb or closes it."], "caution": "Some of these results are doubtful; see the notes after them.", "values": {"volume_Å3_per_atom": 11.39, "density_g_per_cm3": 8.07, "formation_energy_eV_per_atom": -2.439, "band_gap_eV": 0.0, "magnetic_order": "ferrimagnetic", "net_spin_moment_μB_per_formula_unit": 1.0, "largest_atomic_spin_moment_μB": 3.82}, "structure": {"cell": {"a": 5.619, "b": 7.633, "c": 5.311}, "sites": [["Yb", "4c", 0.0689, 0.25, 0.48], ["Fe", "4a", 0, 0, 0], ["O", "4c", 0.4562, 0.25, 0.6179], ["O", "8d", 0.1955, 0.5604, 0.6928]], "relaxed_in": "PBE+U (U = 3.5 eV on Fe)", "starting_structure": "a measured one from the Crystallography Open Database", "before_relaxation": {"space_group": "Pnma", "cell": {"a": 5.557, "b": 7.57, "c": 5.233}, "sites": [["Yb", "4c", 0.0708, 0.25, 0.4806], ["Fe", "4a", 0, 0, 0], ["O", "4c", 0.4537, 0.25, 0.6169], ["O", "8d", 0.1923, 0.5599, 0.6886]]}}, "measured": ["Measured at an unlisted temperature: a = 5.557 Å, b = 7.570 Å and c = 5.233 Å (Marezio et al., Acta Crystallographica B 26, 2008, 1970; COD 2107089). The relaxed volume is 3.5% larger. In the measured cell, the relaxed fractional coordinates put every atom within 0.03 Å of its measured place."], "notes_on_the_results": {"notes": ["Relaxed YbFeO₃: space group Pnma, 20 atoms in the primitive cell, 11.39 Å³ per atom, 8.07 g/cm³", "Neighbours: Yb has 8 O at 2.23 to 2.72 Å [1 more O at 3.24 Å]. Fe has 6 O (4 at 2.02 and 2 at 2.05 Å) [FeO₆ octahedron]. O1 has 2 Fe at 2.02 Å (141° apart) and 2 Yb at 2.23 and 2.30 Å. O2 has 2 Fe at 2.02 and 2.05 Å (144° apart) and 3 Yb (1 at 2.27, 1 at 2.49 and 1 at 2.72 Å). The shortest Yb–Fe distance is 3.09 Å, Yb–Yb 3.72 Å and Fe–Fe 3.82 Å.", "Formation energy: −2.439 eV per atom, from fcc Yb (space group Fm-3m), Fe's fitted energy and O₂'s fitted energy.", "Magnetism: ferrimagnetic, with a net moment of 1.00 μB per formula unit (μ₀M = 0.205 T). Fe spins are opposed in all of the Fe–Fe pairs at 3.82 Å and in all at 3.87 Å. The pairs of Fe spins that O bridges at over 140° are Fe–O–Fe at 3.82 Å (141°) and 3.87 Å (144°), all opposed. The moments within atomic spheres, whose radii are about 0.4 of each atom's shortest bond and so grow with it, are Yb 0.75; Fe 3.82 and −3.72; O1 0.06; O2 0.06 μB.", "This is the lowest state found from 37 collinear starts. On the structure relaxed from parallel spins, rougher runs with fewer k-points give the states these energies in meV per Yb or Fe atom, by the share of pairs that are opposed: this order (all of Fe–Fe at 3.81 Å, all at 3.87 Å, none of Yb–Yb at 3.75 Å and none at 3.90 Å), −59; none of Fe–Fe at 3.81 Å, all at 3.87 Å, none of Yb–Yb at 3.75 Å and none at 3.90 Å, −54; all of Fe–Fe at 3.81 Å, all at 3.87 Å, half of Yb–Yb at 3.75 Å and half at 3.90 Å, −52; Fe opposed to Yb, −9.2; parallel, 0. With each relaxed and with the full k-points, this state lies 67 meV per Yb or Fe atom below parallel spins. The list leaves out further states, from −51 up.", "This order strains the crystal by up to 0.4% and shifts atoms by up to 0.02 Å, which is averaged out in the structure above. Before that averaging, Yb has 8 O at 2.23 to 2.75 Å; half of Fe has 6 O (2 at 2.03, 2 at 2.04 and 2 at 2.05 Å) and half has 6 O (2 at 2.00, 2 at 2.02 and 2 at 2.05 Å).", "Occupations of the d shells' natural orbitals, out of 1 for each spin, with U = 3.5 eV on Fe: Fe, majority 1.00 × 3, 0.98, 0.97 and minority 0.31, 0.30, 0.12, 0.11, 0.10.", "These electrons may settle in several states, and this is the lowest that a search found in this cell.", "Band gap (PBE+U): none, so it is a metal. The density of states at the Fermi level, averaged over about 0.1 eV, is 1.50 per eV per atom. Its spin polarisation is 100%, in favour of the minority spin. It is a half-metal: the majority spin has a gap of 2.04 eV, with the Fermi level 0.14 eV above the gap's lower edge."]}, "run_times": {"this_calculation": ["PBE+U single point, 18 runs (20 atoms): from 36 s (24 k-points, spin-polarised, light settings) to 14 min (54 k-points, spin-polarised) on 4 vCPUs (Intel Xeon), summing to 80 min.", "PBE+U single point, 31 runs (spin-polarised): from 32 s (20 atoms, 90 k-points, light settings) to 13 min (40 atoms, 48 k-points, light settings) on 16 vCPUs, summing to 99 min.", "PBE+U search for the lowest filling of the orbitals, 2 runs (20 atoms, spin-polarised, light settings): 22 s (12 k-points) and 2.7 min (18 k-points) on 4 vCPUs (Intel Xeon).", "PBE+U relaxation, with its SCF unconverged, 3 runs (20 atoms, spin-polarised): from 1.9 min (180 k-points) to 2.5 min (200 k-points) on 16 vCPUs, summing to 6.6 min.", "PBE+U relaxation, 5 runs (20 atoms, spin-polarised): from 3.4 min (180 k-points, 7 steps) to 3.1 h (180 k-points, 17 steps) on 16 vCPUs, summing to 3.9 h.", "PBE+U relaxation (20 atoms, 180 k-points, spin-polarised, 8 steps): 26 min on 32 vCPUs (AMD EPYC).", "PBE+U single point, with its SCF unconverged, 7 runs (20 atoms, 90 k-points, spin-polarised, light settings): 4.6 to 10 min each on 4 vCPUs (Intel Xeon), summing to 54 min.", "PBE+U single point with band energies, 2 runs (20 atoms, 420 k-points, spin-polarised): 3.0 min (bands at 47 k-points) and 5.5 min (bands at 272 k-points) on 16 vCPUs.", "Together these used 116 vCPU-hours."]}}